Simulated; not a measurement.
{"formula": "C15H12Au2Cl6N4", "space_group": "P-1", "property": "electric field gradients and quadrupole couplings", "method": {"name": "r²SCAN+rVV10", "program": "dft", "known_error": "These runs use's own PAW data, which differ from the ground state's."}, "notes": ["The gradients are for atoms at rest. Vzz is the tensor's principal value of largest size. A coupling is the size of eQVzz/h, for the isotope's tabulated quadrupole moment Q (Stone, IAEA, INDC(NDS)-0833, 2021). A site's number counts its element's sites in the structure's order.", "Spin–orbit coupling is left out, which can move the gradients at and beside Au. In our tests it moved some heavy elements' by next to nothing, and Bi's in Bi₂Se₃ by over half.", "Our tests had no ²H, and no ¹⁴N in a molecule. Where water or a CH₃, NH₃ or NH₄ group turns, a measured coupling is an average, and can be far smaller."], "caution": "Some of these results are doubtful; see the notes after them.", "structure": {"cell": {"a": 10.396, "b": 10.468, "c": 10.703, "alpha": 67.45, "beta": 71.51, "gamma": 78.13}, "sites": [["Au", "2i", 0.0173, 0.1399, 0.0768], ["Au", "2i", 0.3119, 0.3618, 0.1022], ["C", "2i", 0.0095, 0.672, 0.5414], ["C", "2i", 0.0325, 0.4849, 0.2396], ["C", "2i", 0.0622, 0.5443, 0.6272], ["C", "2i", 0.0757, 0.7366, 0.401], ["C", "2i", 0.1861, 0.4774, 0.5702], ["C", "2i", 0.195, 0.6667, 0.3473], ["C", "2i", 0.198, 0.1605, 0.4048], ["C", "2i", 0.2501, 0.5395, 0.4306], ["C", "2i", 0.3712, 0.0787, 0.6287], ["C", "2i", 0.3869, 0.7784, 0.5059], ["C", "2i", 0.4019, 0.1611, 0.4871], ["C", "2i", 0.419, 0.8561, 0.365], ["C", "2i", 0.4622, 0.0731, 0.7011], ["C", "2i", 0.4783, 0.7693, 0.5822], ["C", "2i", 0.4832, 0.7009, 0.7228], ["N", "2i", 0.1098, 0.2879, 0.3775], ["N", "2i", 0.1319, 0.3824, 0.2452], ["N", "2i", 0.3328, 0.1891, 0.3891], ["N", "2i", 0.4034, 0.273, 0.2632], ["H", "2i", 0.0355, 0.5728, 0.1443], ["H", "2i", 0.0362, 0.8351, 0.3363], ["H", "2i", 0.1582, 0.0926, 0.5119], ["H", "2i", 0.2012, 0.109, 0.332], ["H", "2i", 0.2292, 0.3813, 0.6353], ["H", "2i", 0.2477, 0.7124, 0.2377], ["H", "2i", 0.2817, 0.0221, 0.6801], ["H", "2i", 0.2954, 0.725, 0.5567], ["H", "2i", 0.3468, 0.4922, 0.3835], ["H", "2i", 0.3518, 0.864, 0.3026], ["H", "2i", 0.4125, 0.6364, 0.811], ["H", "2i", 0.4404, 0.0134, 0.8124], ["Cl", "2i", 0.0701, 0.8776, 0.6913], ["Cl", "2i", 0.1029, 0.1671, 0.8447], ["Cl", "2i", 0.1968, 0.791, 0.9574], ["Cl", "2i", 0.2075, 0.4597, 0.9259], ["Cl", "2i", 0.2341, 0.0652, 0.1084], ["Cl", "2i", 0.4853, 0.6587, 0.0543]], "relaxed_in": "r²SCAN+rVV10", "starting_structure": "a measured one from the Crystallography Open Database"}, "values": {"sites": {"Au1": {"Vzz_1e21_V_per_m2": 1.79, "asymmetry": 0.2, "Vzz_axis": "at 87° to its shortest bond (to Cl)", "isotope": "197Au", "quadrupole_coupling_size_MHz": 23.7, "highest_NQR_line_MHz": 11.9}, "Au2": {"Vzz_1e21_V_per_m2": 8.47, "asymmetry": 0.1, "Vzz_axis": "at 82° to its shortest bond (to N)", "isotope": "197Au", "quadrupole_coupling_size_MHz": 112, "highest_NQR_line_MHz": 56.1}, "C1": {"Vzz_1e21_V_per_m2": -3.14, "asymmetry": 0.15}, "C2": {"Vzz_1e21_V_per_m2": -3.07, "asymmetry": 0.66}, "C3": {"Vzz_1e21_V_per_m2": 1.81, "asymmetry": 0.64}, "C4": {"Vzz_1e21_V_per_m2": 2.5, "asymmetry": 0.51}, "C5": {"Vzz_1e21_V_per_m2": 3.27, "asymmetry": 0.34}, "C6": {"Vzz_1e21_V_per_m2": 3.62, "asymmetry": 0.07}, "C7": {"Vzz_1e21_V_per_m2": -4.17, "asymmetry": 0.83}, "C8": {"Vzz_1e21_V_per_m2": 2.89, "asymmetry": 0.13}, "C9": {"Vzz_1e21_V_per_m2": 2.5, "asymmetry": 0.53}, "C10": {"Vzz_1e21_V_per_m2": 3.28, "asymmetry": 0.33}, "C11": {"Vzz_1e21_V_per_m2": -3.12, "asymmetry": 0.22}, "C12": {"Vzz_1e21_V_per_m2": 3.14, "asymmetry": 0.12}, "C13": {"Vzz_1e21_V_per_m2": 3.7, "asymmetry": 0.05}, "C14": {"Vzz_1e21_V_per_m2": 1.84, "asymmetry": 0.66}, "C15": {"Vzz_1e21_V_per_m2": -3.04, "asymmetry": 0.65}, "N1": {"Vzz_1e21_V_per_m2": -9.94, "asymmetry": 0.54, "isotope": "14N", "quadrupole_coupling_size_MHz": 4.91, "highest_NQR_line_MHz": 4.35}, "N2": {"Vzz_1e21_V_per_m2": 6.48, "asymmetry": 0.41, "isotope": "14N", "quadrupole_coupling_size_MHz": 3.2, "highest_NQR_line_MHz": 2.73}, "N3": {"Vzz_1e21_V_per_m2": -9.86, "asymmetry": 0.56, "isotope": "14N", "quadrupole_coupling_size_MHz": 4.87, "highest_NQR_line_MHz": 4.33}, "N4": {"Vzz_1e21_V_per_m2": 6.62, "asymmetry": 0.41, "isotope": "14N", "quadrupole_coupling_size_MHz": 3.27, "highest_NQR_line_MHz": 2.79}, "H1": {"Vzz_1e21_V_per_m2": 2.74, "asymmetry": 0.07, "isotope": "2H", "quadrupole_coupling_size_MHz": 0.189, "highest_NQR_line_MHz": 0.145}, "H2": {"Vzz_1e21_V_per_m2": 2.74, "asymmetry": 0.09, "isotope": "2H", "quadrupole_coupling_size_MHz": 0.189, "highest_NQR_line_MHz": 0.146}, "H3": {"Vzz_1e21_V_per_m2": 2.43, "asymmetry": 0.09, "isotope": "2H", "quadrupole_coupling_size_MHz": 0.168, "highest_NQR_line_MHz": 0.13}, "H4": {"Vzz_1e21_V_per_m2": 2.32, "asymmetry": 0.05, "isotope": "2H", "quadrupole_coupling_size_MHz": 0.161, "highest_NQR_line_MHz": 0.123}, "H5": {"Vzz_1e21_V_per_m2": 2.72, "asymmetry": 0.06, "isotope": "2H", "quadrupole_coupling_size_MHz": 0.188, "highest_NQR_line_MHz": 0.144}, "H6": {"Vzz_1e21_V_per_m2": 2.71, "asymmetry": 0.06, "isotope": "2H", "quadrupole_coupling_size_MHz": 0.187, "highest_NQR_line_MHz": 0.143}, "H7": {"Vzz_1e21_V_per_m2": 2.7, "asymmetry": 0.08, "isotope": "2H", "quadrupole_coupling_size_MHz": 0.187, "highest_NQR_line_MHz": 0.144}, "H8": {"Vzz_1e21_V_per_m2": 2.77, "asymmetry": 0.06, "isotope": "2H", "quadrupole_coupling_size_MHz": 0.191, "highest_NQR_line_MHz": 0.146}, "H9": {"Vzz_1e21_V_per_m2": 2.77, "asymmetry": 0.07, "isotope": "2H", "quadrupole_coupling_size_MHz": 0.191, "highest_NQR_line_MHz": 0.147}, "H10": {"Vzz_1e21_V_per_m2": 2.74, "asymmetry": 0.07, "isotope": "2H", "quadrupole_coupling_size_MHz": 0.189, "highest_NQR_line_MHz": 0.145}, "H11": {"Vzz_1e21_V_per_m2": 2.72, "asymmetry": 0.08, "isotope": "2H", "quadrupole_coupling_size_MHz": 0.188, "highest_NQR_line_MHz": 0.145}, "H12": {"Vzz_1e21_V_per_m2": 2.7, "asymmetry": 0.06, "isotope": "2H", "quadrupole_coupling_size_MHz": 0.187, "highest_NQR_line_MHz": 0.143}, "Cl1": {"Vzz_1e21_V_per_m2": 26.4, "asymmetry": 0.16, "isotope": "35Cl", "quadrupole_coupling_size_MHz": 52.2, "highest_NQR_line_MHz": 26.2}, "Cl2": {"Vzz_1e21_V_per_m2": 30.2, "asymmetry": 0.16, "isotope": "35Cl", "quadrupole_coupling_size_MHz": 59.7, "highest_NQR_line_MHz": 30.0}, "Cl3": {"Vzz_1e21_V_per_m2": 31.1, "asymmetry": 0.09, "isotope": "35Cl", "quadrupole_coupling_size_MHz": 61.4, "highest_NQR_line_MHz": 30.7}, "Cl4": {"Vzz_1e21_V_per_m2": 33.0, "asymmetry": 0.07, "isotope": "35Cl", "quadrupole_coupling_size_MHz": 65.1, "highest_NQR_line_MHz": 32.6}, "Cl5": {"Vzz_1e21_V_per_m2": 27.1, "asymmetry": 0.15, "isotope": "35Cl", "quadrupole_coupling_size_MHz": 53.5, "highest_NQR_line_MHz": 26.9}, "Cl6": {"Vzz_1e21_V_per_m2": 31.6, "asymmetry": 0.1, "isotope": "35Cl", "quadrupole_coupling_size_MHz": 62.4, "highest_NQR_line_MHz": 31.3}}}, "ground_state": {"method": "r²SCAN+rVV10", "program": "dft", "energy_above_hull_meV_per_atom": 289, "magnetic_order": "none"}, "notes_on_the_results": {"notes": ["By Löwdin's projections in the DFT code, Au1's d orbitals hold 9.23 electrons, and dxy + dx²−y² − (dxz + dyz)/2 − dz² is −0.60, with z along the axis of Vzz; Au2's d orbitals hold 9.13 electrons, and dxy + dx²−y² − (dxz + dyz)/2 − dz² is −0.60, with z along the axis of Vzz. These counts move charge from anions to cations, so they compare only between sites with like neighbours, and to about 0.03 electron. A positive imbalance makes Vzz more positive, but uneven p orbitals, which aren't counted, often outweigh it.", "The gradient at Au1 and Au2 is less sure than the known error says. Those of linear gold(I) were 11 to 38% too small, and those of square-planar gold(III) up to 1.9 mm/s off, most of all where the measured one is near zero.", "Where the asymmetry is near 1, Vzz's sign and axis say little.", "The remaining notes are on the crystal's structure and ground state.", "In our tests on crystals of molecules, so narrow a gap in r²SCAN+rVV10 was typically 25 to 40% narrower than HSE06's."]}, "run_times": {"this_property": ["r²SCAN+rVV10 single point with electric field gradients (78 atoms, 48 k-points): 68 s on 16 vCPUs (Intel Xeon).", "r²SCAN+rVV10 single point (78 atoms, 48 k-points): 3.0 min on 16 vCPUs (Intel Xeon).", "Together these used 66 vCPU-minutes."]}}